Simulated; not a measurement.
{"formula": "ScFeSi2", "space_group": "Cmce", "property": "magnetic ground state among collinear orders", "method": {"name": "r²SCAN", "program": "dft", "known_error": "On metals of V to Ni other than oxides and halides in our tests, it told rightly whether a magnet has a net moment or is an antiferromagnet in 82 of 96, made strong magnets' net moments 14% too large on average, and gave moments to 13 of 22 that have no magnetic order. Its competing phases and elements may have used any of our builds. Put on one zero, their energies agreed within 0.13 meV per atom in nine of ten, but about one magnetic run in fifty ended in another state."}, "notes": ["The moments are spins alone, and a site's is that within a sphere whose radius is about 0.4 of its atom's shortest bond.", "A label such as Sc1 counts that element's sites, in the structure's order.", "Moments that are too large can reverse the polarisation's sign, as they do in iron.", "r²SCAN puts the magnetic metals Cr, Fe and Co too low in energy beside many of their compounds, so one that has been made can seem unstable, most of all where that element is among its competing phases.", "In our tests r²SCAN made most magnetic metals' net moments too large, a few by over half. A weak moment can be several times too large, and even a large one may not be real."], "caution": "Some of these results are doubtful; see the notes after them.", "values": {"magnetic_order": "ferrimagnetic", "kind_of_order_is_decided_in_this_method": false, "net_moment_μB_per_formula_unit": 0.04, "magnetisation_T": 0.009, "site_moments_μB": {"Sc1": 0.04, "Fe1": 1.84, "Fe2": -1.83, "Fe3": 0.12}, "spin_polarisation_at_fermi_level_percent": -11, "list_of_orders": [{"order": "the ground state's order (spins opposed in none of the Fe1–Fe1 pairs at 2.51 Å, all of the Fe1–Fe2 pairs at 3.95 Å, none of the Fe1–Fe1 pairs at 7.13 Å and all of the Fe1–Fe2 pairs at 8.51 Å)", "energy_meV_per_magnetic_atom": -8.2}, {"order": "spins opposed in none of the Fe1–Fe1 pairs at 2.51 Å, all of the Fe1–Fe2 pairs at 3.95 Å, none of the Fe1–Fe1 pairs at 7.13 Å and none of the Fe1–Fe2 pairs at 8.51 Å", "energy_meV_per_magnetic_atom": -7.5}, {"order": "spins opposed in none of the Fe1–Fe1 pairs at 2.51 Å, none of the Fe1–Fe2 pairs at 3.95 Å, none of the Fe1–Fe1 pairs at 7.13 Å and all of the Fe1–Fe2 pairs at 8.51 Å", "energy_meV_per_magnetic_atom": -6.1}, {"order": "parallel spins", "energy_meV_per_magnetic_atom": 0}, {"order": "spins opposed in all of the Fe1–Fe1 pairs at 2.51 Å, half of the Fe1–Fe2 pairs at 3.95 Å, all of the Fe1–Fe1 pairs at 7.13 Å and half of the Fe1–Fe2 pairs at 8.51 Å", "energy_meV_per_magnetic_atom": 126}]}, "structure": {"cell": {"a": 5.02, "b": 18.868, "c": 14.258}, "sites": [["Sc", "8f", 0, 0.0324, 0.1772], ["Sc", "8f", 0, 0.1226, 0.914], ["Sc", "8f", 0, 0.204, 0.6814], ["Fe", "8c", 0.25, 0.25, 0], ["Fe", "8e", 0.25, 0.1605, 0.25], ["Fe", "8f", 0, 0.0406, 0.6229], ["Si", "8d", 0.2465, 0, 0], ["Si", "8e", 0.25, 0.4145, 0.25], ["Si", "8f", 0, 0.0862, 0.358], ["Si", "8f", 0, 0.1388, 0.5077], ["Si", "8f", 0, 0.1659, 0.0996], ["Si", "8f", 0, 0.2363, 0.3563]], "relaxed_in": "r²SCAN", "starting_structure": "a calculated one from the Materials Project"}, "ground_state": {"method": "r²SCAN", "program": "dft", "energy_above_hull_meV_per_atom": 32}, "notes_on_the_results": {"notes": ["By their coarse meshes of k-points, the list's energies can be several meV off.", "The polarisation is averaged over about 0.1 eV, and is negative since it favours the minority spin.", "The magnetic order is undecided, since the lowest states are too close to rank with confidence. One of them has a net moment of 0.5 μB per formula unit, and the values are for another. Spins are parallel out to 2.51 Å, and opposed in all of the Fe1–Fe2 pairs at 3.94 Å and in all at 4.68 Å.", "This is the lowest state found from 41 collinear starts. The list's distances and energies, per magnetic atom, are from rougher runs with fewer k-points, on the structure relaxed from parallel spins. With the two compared states relaxed and with the full k-points, this state lies 10.8 meV per magnetic atom below parallel spins. The list leaves out further states, from −5.2 up. The atoms that count as magnetic here are 2/3 of the Fe."]}}